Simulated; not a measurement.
{"formula": "CdZnTeSe", "space_group": "R3m", "property": "effective masses", "method": {"name": "r²SCAN+rVV10 without spin–orbit coupling or phonons, as the bare bands' conductivity masses, averaged over each edge's carriers at 300 K", "program": "The DFT code and BoltzTraP2 26.3.1", "known_error": "In our tests against HSE06 with spin–orbit coupling, r²SCAN's mean masses were 8% off for the electrons of 12 semiconductors and 13% off for the holes of nine, which were mostly too light."}, "notes": ["A carrier's mass is the harmonic mean over directions.", "The distance to the next band is the least at one k-point, among the states within 0.1 eV of the edge.", "Spin–orbit coupling on its heavy atoms can change the masses markedly.", "Spin–orbit coupling splits a degenerate valence top, and can make the holes' density-of-states mass lighter.", "The remaining notes are on the crystal's structure and ground state.", "The ground state's two gaps alone don't show whether spin–orbit coupling has inverted the bands.", "With spin–orbit coupling a gap in r²SCAN+rVV10 is usually too narrow, unless the bands are inverted, so it needn't be nearer the real one than the gap without."], "caution": "The crystal's structure or ground state is in some doubt; see the notes after the results.", "values": {"electron_mass_mₑ": 0.11, "electron_masses_by_direction_mₑ": {"in the ab plane": 0.097, "along c": 0.14}, "electron_density_of_states_mass_mₑ": 0.099, "effective_density_of_conduction_states_at_300_K_per_cm3": 7.8e+17, "conduction_bottom_at": "Γ", "distance_to_the_next_conduction_band_eV": 2.32, "hole_mass_mₑ": 0.55, "hole_masses_by_direction_mₑ": {"in the ab plane": 0.39, "along c": 2.6}, "hole_density_of_states_mass_mₑ": 1.3, "effective_density_of_valence_states_at_300_K_per_cm3": 3.7e+19, "valence_top_at": "Γ", "distance_to_the_next_valence_band_eV": 0.0}, "structure": {"cell": {"a": 4.278, "c": 21.39}, "sites": [["Cd", "3a", 0, 0, 0], ["Zn", "3a", 0, 0, 0.4873], ["Te", "3a", 0, 0, 0.6099], ["Se", "3a", 0, 0, 0.1226]], "relaxed_in": "r²SCAN+rVV10", "starting_structure": "a calculated one from the Alexandria database"}, "ground_state": {"method": "r²SCAN+rVV10", "program": "dft", "energy_above_hull_meV_per_atom": 105, "magnetic_order": "none"}, "notes_on_the_results": {"notes": ["Two bands meet at the valence top, to within 5 meV.", "The remaining notes are on the crystal's structure and ground state.", "In r²SCAN+rVV10, a gap as narrow as this crystal's is often half the real one, or less."]}, "run_times": {"this_property": ["r²SCAN+rVV10 single point with band energies, 6 runs (4 atoms, 242 k-points): from 13 s (bands at 58 k-points) to 37 s (bands at 320 k-points) on 4 vCPUs (AMD EPYC), summing to 2.3 min.", "BoltzTraP2, band interpolation and Boltzmann transport (4 atoms, 3 bands, 577 irreducible k-points): 32 s on 4 vCPUs (Intel Xeon).", "Together these used 11 vCPU-minutes."]}}